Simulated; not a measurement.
{"formula": "Ga4SiO8", "space_group": "C2/m", "property": "point defect", "of": {"defect": "P on Si's site"}, "method": {"name": "DD-RSH-CAM supercell at one k-point, with the atoms held where r²SCAN left them after a search in PBEsol, and corrected for its size", "program": "VASP 6.6.1, with our DFT code for the band gap and the permittivities, and pydefect 0.10.1 for the correction", "known_error": "Seventeen donors' levels were 0.19 eV from measured ones on average, but the six deeper than 0.1 eV were 0.4 off and the worst 1.7."}, "notes": ["Charges from +1 to −1 were calculated, in a supercell of 78 atoms whose images lie 9.6 Å apart. There, at one mean-value k-point, away from Γ, VASP relaxed eleven defect structures with PBEsol, and then, with r²SCAN, the best at each charge that the defect held. A relaxation stops, often at its first step in the second functional, once it is predicted to gain under 4 meV more in the first or 8 meV in the second, and that gain is counted. One that runs out of steps may have up to 50 meV left. The size correction (after Kumagai and Oba) uses a static permittivity of 8.8 to 12.5 by axis.", "VASP then ran DD-RSH-CAM on four of the defect's structures and on the perfect cell, with the atoms held. Those are the states that were stable in r²SCAN or might become so, and the hybrid hasn't tested any other charge. The valence-band top is the perfect cell's highest level, moved by r²SCAN's step from its k-point to the true top, and the gap of 6.3 eV is DD-RSH-CAM's by our DFT code. DD-RSH-CAM's share of exact exchange falls from 100% at short range to 29% at long range, which is the inverse of the crystal's electronic permittivity, and is half way between at 0.3 Å.", "Only the nearest neighbours are listed, so longer bonds may be left out.", "In our tests on nine oxides of Zn, Cd or main-group metals, DD-RSH-CAM's gap was always wider than the measured one, by 0.7 eV on average. So this gap may be too wide, and levels may lie nearer one edge or both than is given.", "The remaining notes are on the crystal's structure and ground state.", "The gap in r²SCAN is typically 20 to 30% too narrow, by our tests."], "caution": "Some of these results are doubtful; see the notes after them.", "structure": {"cell": {"a": 12.291, "b": 2.942, "c": 9.311, "beta": 126.2}, "sites": [["Ga", "4i", 0.2435, 0, 0.6434], ["Ga", "4i", 0.461, 0, 0.2774], ["Si", "2a", 0, 0, 0], ["O", "4i", 0.1156, 0, 0.7031], ["O", "4i", 0.1523, 0, 0.2066], ["O", "4i", 0.3544, 0, 0.5367], ["O", "4i", 0.4447, 0, 0.0681]], "relaxed_in": "r²SCAN", "starting_structure": "a calculated one from the Alexandria database"}, "values": {"host_band_gap_eV": 6.32, "stable_charges": [1, 0, -1], "transition_levels": [{"charges": "+1/0", "above_valence_band_eV": 5.05, "below_conduction_band_eV": 1.27}, {"charges": "0/-1", "above_valence_band_eV": 5.68, "below_conduction_band_eV": 0.64}]}, "ground_state": {"method": "r²SCAN", "program": "our DFT code", "energy_above_hull_meV_per_atom": 65, "magnetic_order": "none"}, "notes_on_the_results": {"notes": ["As the Fermi level rises through the gap, the defect's charge goes from +1 to 0, then −1. (+1/0) lies 5.05 eV above the valence-band top and 1.27 eV below the conduction-band bottom. (0/−1) lies 5.68 eV above the valence-band top and 0.64 eV below the conduction-band bottom.", "Counting from the valence-band top, the study from r²SCAN's energies, in HSE06's gap of 4.6 eV, has (+1/0) at 3.58 eV; (0/−1) unsettled at 4.53 eV. That puts (+1/0) 1.01 eV below HSE06's conduction-band bottom. That study's energy at a charge of 0 isn't plain r²SCAN's, whose self-interaction tends to spread a carrier. The trapped electron's energy is taken from its orbital, as calculated in the same structure without that carrier. Not all of that study's levels are settled.", "At a charge of +1, it has 6 O at 1.67 to 1.79 Å, where Si had 6 O at 1.72 to 1.88 Å. At a charge of 0, with one unpaired electron and 61% of the atoms' spin on one P and one O, it has 4 O at 1.60 to 1.73 Å, where Si had 6 O at 1.72 to 1.88 Å (of which 2 O are now 2.59 to 2.62 Å away), and lies 0.3 Å off the site. At a charge of −1, it has 4 O at 1.63 to 1.80 Å, where Si had 6 O at 1.72 to 1.88 Å (of which 2 O are now 3.04 to 3.07 Å away), and lies 0.9 Å off the site.", "With self-interaction taken out, the study in r²SCAN traps an electron 1.01 eV from the conduction-band bottom, at a charge of 0. Methods can differ by half an eV or more on such a carrier, even on one structure."]}, "run_times": {"this_property": ["Our DFT code, r²SCAN DFPT permittivity and Born charges with their ground state (13 atoms, 81 k-points, further k-points of its own for the field's response): 27 s on 16 vCPUs (AMD EPYC).", "Our DFT code, RPA@r²SCAN dielectric matrix at one q-point with its ground state (13 atoms, 3 k-points, 1,219 empty bands, 150 eV screening cutoff): 12 s on 16 vCPUs (AMD EPYC).", "Our DFT code, DD-RSH-CAM single point (13 atoms, 48 k-points): 36 s on 16 vCPUs (Intel Xeon).", "Our DFT code, DD-RSH-CAM's screened stand-in single point with band energies (13 atoms, 48 k-points, bands at 1 k-point): 39 s on 16 vCPUs (AMD EPYC).", "Our DFT code, r²SCAN single point (13 atoms, 81 k-points): 6 s on 4 vCPUs (AMD EPYC).", "Our DFT code, HSE06 single point with band energies (13 atoms, 48 k-points, bands at 1 k-point): 34 s on 16 vCPUs (AMD EPYC).", "Our DFT code, r²SCAN single point with band energies (13 atoms, 144 k-points, bands at 4 k-points): 9 s on 4 vCPUs (AMD EPYC).", "Our DFT code, r²SCAN DFPT Γ-point phonons, permittivity and Born charges with their ground state (13 atoms, 81 k-points, further k-points of its own for the field's response): 24 s on 16 vCPUs (AMD EPYC).", "pydefect, finite-size charge corrections, 15 runs: 2 to 3 s each on 4 vCPUs (AMD EPYC), summing to 39 s.", "Its runs, timed or not, include those on the perfect crystal, and the semilocal search for the defect's structures."]}}